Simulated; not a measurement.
{"property": "adsorption energy", "adsorbate": "Zr(OEt)4", "adsorbate_name": "tetraethoxozirconium", "adsorbate_formula": "C8H20O4Zr", "surface": "bare Cu(111)", "series": ["Adsorption of compounds of Zr on bare Cu(111), changing the ligands", "Adsorption of the compounds M(OEt)4 on bare Cu(111), changing the central atom M", "Adsorption of Zr(OEt)4 on the metals, nitrides and oxides that meet in selective deposition, changing the surface"], "definition": "The energy of the slab with one adsorbate, less those of the relaxed clean slab and the free adsorbate, so that a negative one means binding. It has no zero-point, thermal or spin–orbit term.", "method": "Plane-wave PAW DFT, with a dipole correction and Gaussian smearing of 0.2 eV, extrapolated to none. r²SCAN+rVV10 relaxed the slabs at a cutoff of 570 eV with a shifted 2×2 mesh, and their energies are single points with a shifted 3×3 mesh. rev-vdW-DF2 and vdW-DF2 each relaxed the lowest structure and its references again, with no search of its own (so a looser form may be lower in it) and with the slab scaled to its own lattice, at 510 eV (570 for vdW-DF2). The free adsorbate is in a box, at Γ with 0.01 eV of smearing, relaxed from a conformer that the learned potential OrbMol chose. The DFT code's cutoffs are the middle of a smooth edge, and its single points have its search for lower electronic states. The slab's runs have no spin.", "slab": "The slab was cut from the bulk crystal, with 4 atomic layers. The lowest 2 are held at the bulk's places. Its pattern was then repeated in a wider cell. Its cell has 108 Cu, and one adsorbate on one side, which is 0.67 per nm².", "search": "The learned potential PET-MAD with D3 and another learned potential proposed poses from 240 starts and 48 further moves. DFT took a few steps in 10 trials, and went on to relax 4. The search was for the whole molecule, and didn't look for its reactions, whose products may lie much lower. Starts were put in contact, so a barrier may lie between the gas and a structure here.", "known_errors": "Against 16 measured energies of NH₃ and small organic molecules on Cu, Ag, Au and Pt, r²SCAN+rVV10 failed our check. It missed them by 0.22 eV on average (31% of their mean), always binding too strongly, and changes between like cases by 0.22 eV (42%). The other methods' errors in the energies were 11% in rev-vdW-DF2, 34% in vdW-DF2 and 55% in RPBE (4 cases). None of those adsorbates had Zr. Against the RPA on its own structures, on Cu, Ru, Mo and TiN, r²SCAN+rVV10 bound molecules more strongly by 0.42 eV on average (44%, in 38 cases), and atoms and radicals by 0.45 eV (12%, in 17). rev-vdW-DF2 did so by 21% and 13%. In 70 random cases, two searches that were at least as thorough as this one differed by over 0.05 eV in five (by up to 1.2 eV, or about 50%), and in a sixth only one of them found a minimum with the molecule whole. So a lower structure is missed in a few per cent or more. In 25 cases, 1.3 to 2 times the area moved the energy by 0.02 eV on average (1%), and 0.19 at most. On ten metallic faces two more held layers moved CO's and O's energies by 0.06 eV on average (2%), and by 0.13 at most.", "notes": ["The energies count from a single molecule, but its vapour can be largely dimers or larger clusters, from which it would bind less strongly."], "adsorption_energy_eV": {"r²SCAN+rVV10": -1.85, "rev-vdW-DF2": -1.31, "vdW-DF2": -0.78}, "agreement": "The 3 functionals agree on the sign. They span 1.07 eV, or 58% of r²SCAN+rVV10's value.", "log10_of_the_desorption_rate_per_s": {"about": "Only an estimate, which takes the binding energy for the barrier. Its prefactor of 1e16 per second is assumed, and could be off by two or three powers of ten. Each 0.1 eV of error in the energy is about another, and r²SCAN+rVV10 mostly binds too strongly, so the true rate is probably higher, and may lie outside the range. A reaction may come first.", "150 °C": {"r²SCAN+rVV10": -6, "range_over_the_functionals": [-6, 7]}, "300 °C": {"r²SCAN+rVV10": 0, "range_over_the_functionals": [0, 9]}}, "in_r²SCAN+rVV10": {"geometry": {"about": "A bond here is a distance within 0.4 Å of the sum of two covalent radii, or 0.3 Å with H.", "binding": "Its Zr is bonded to 2 Cu of the surface; 2 of its O are each bonded to 1 Cu of the surface.", "bonds_to_the_surface": {"adsorbate Zr (which had bonds to 4 O) to surface Cu": {"ang": [2.94, 3.13], "bond_index_ICOBI": [0.19, 0.14]}, "adsorbate O (which had bonds to 1 C and 1 Zr) to surface Cu": {"ang": [2.01, 2.02], "bond_index_ICOBI": [0.16, 0.16]}}, "height_of_its_lowest_O_over_the_outermost_Cu_ang": 2.14, "its_most_changed_bonds_free_and_adsorbed_ang": {"Zr–O": [[1.935, 2.083], [1.935, 2.08], [1.935, 1.914], [1.935, 1.927]], "C–O": [[1.398, 1.429], [1.398, 1.428], [1.398, 1.408], [1.398, 1.408]]}, "largest_move_in_the_slab_but_for_H_ang": {"Cu": 0.15}, "shortest_distance_to_its_periodic_images_ang": 4.57}, "parts_of_the_energy_eV": {"straining_the_slab": 0.14, "straining_the_adsorbate": 1.1, "between_its_periodic_images_without_the_slab": -0.01, "joining_the_two_in_those_shapes": -3.08}, "rVV10's_term_within_the_whole_eV": -1.06, "bader_charges_e": {"net_on_the_adsorbate's_atoms": -0.08, "at_its_closest_bonds_before_and_after": {"adsorbate O (which had bonds to 1 C and 1 Zr)": [-1.26, -1.22], "adsorbate Zr (which had bonds to 4 O)": [2.62, 2.52], "surface Cu": [-0.03, -0.21]}}, "dipole_of_the_free_adsorbate_debye": 0.02, "work_function_clean_and_covered_eV": [4.94, 4.04], "d_band_centre_of_the_clean_site_from_the_fermi_level_eV": {"Cu": -2.6}, "other_relaxed_structures": [{"binding": "Its Zr is bonded to 2 Cu of the surface; 1 of its O is bonded to 1 Cu of the surface; 1 of its O is bonded to 2 Cu of the surface.", "closest_bonds": ["adsorbate Zr (which had bonds to 4 O) to surface Cu, 2.72 Å", "adsorbate O (which had bonds to 1 C and 1 Zr) to surface Cu, 2.02 Å"], "energy_from_the_same_zero_eV": -1.83}], "structure": {"about": "In Å, from the slab's nearest atom, with z along the outward normal.", "cell_ang": [[13.081, 0.0, 0.0], [-6.541, 11.329, 0.0], [0.0, 0.0, 30.0]], "adsorbate": ["Zr 0.87 2.05 2.53", "C 0.42 -1.86 3.21", "C -0.51 -0.70 2.95", "O 0.07 0.20 2.00", "H 1.39 -1.51 3.58", "H -0.01 -2.54 3.96", "H 0.60 -2.44 2.30", "H -1.47 -1.05 2.55", "H -0.71 -0.15 3.88", "C 4.13 0.57 3.50", "C 3.10 0.87 4.57", "O 1.92 1.41 4.01", "H 4.40 1.47 2.95", "H 3.75 -0.16 2.78", "H 5.04 0.16 3.95", "H 3.49 1.58 5.30", "H 2.83 -0.04 5.12", "C 2.15 5.65 3.22", "C 2.94 4.41 2.89", "O 2.22 3.55 2.01", "H 1.94 6.23 2.31", "H 1.19 5.39 3.68", "H 2.70 6.29 3.91", "H 3.17 3.84 3.80", "H 3.89 4.67 2.41", "C -2.96 2.35 3.44", "C -1.94 3.46 3.37", "O -0.63 2.95 3.30", "H -2.87 1.70 2.56", "H -2.81 1.74 4.33", "H -3.97 2.75 3.45", "H -2.13 4.09 2.48", "H -2.01 4.11 4.25"], "nearest_atoms_of_the_slab": ["Cu 0.00 0.00 0.00", "Cu 2.17 3.77 0.01", "Cu 2.18 6.31 -0.15", "Cu 0.00 -2.54 -0.16", "Cu 4.38 5.05 -0.16", "Cu -2.19 3.78 -0.14", "Cu -2.21 -1.27 -0.15", "Cu -2.21 1.26 -0.16", "Cu -0.02 2.53 -0.23", "Cu 4.36 -0.01 -0.14", "Cu 2.19 1.25 -0.20", "Cu 2.20 -1.28 -0.16", "Cu -4.37 2.52 -0.14", "Cu 2.18 -3.79 -0.15", "Cu 4.39 2.50 -0.15", "Cu -0.03 5.04 -0.15", "Cu -0.01 7.55 -0.15", "Cu -2.19 6.29 -0.14", "Cu -4.37 -0.01 -0.14", "Cu 2.17 8.81 -0.14", "Cu -4.37 5.03 -0.14", "Cu 0.00 -5.04 -0.14", "Cu 4.36 7.55 -0.14", "Cu 6.54 1.25 -0.14", "Cu 6.54 3.77 -0.14", "Cu 4.36 -2.52 -0.14"]}}, "as_the_other_functionals_relaxed_it": {"rev-vdW-DF2": {"lattice_longer_by_percent": 1.3, "bond_from_its_Zr_to_Cu_ang": 2.98}, "vdW-DF2": {"lattice_longer_by_percent": 5.4, "bond_from_its_Zr_to_Cu_ang": 3.15}}, "orbital_levels_from_the_vacuum_eV": {"about": "An empty level within 1.2 eV of the vacuum is left out.", "r²SCAN+rVV10": {"free_adsorbate": {"highest_filled": -6.2}}}, "runs_below": "They are those on the slab with its adsorbate, and any that ran out of memory. The references' had like inputs, and are left out with their warnings. The first steps were stopped after six on purpose, which the DFT code can call a failure.", "run_times": ["relaxations with a learned potential, and not DFT (141 atoms): 59 s on one shared H100.", "search for poses with the learned potential PET-MAD-S 1.6.0 and D3 (141 atoms): 2,411 s on 16 vCPUs (AMD EPYC).", "r²SCAN+rVV10 first steps from several poses in the DFT code, 3 runs (141 atoms): 1,365 to 3,175 s each on 8 vCPUs (AMD EPYC, Intel Xeon).", "r²SCAN+rVV10 relaxation, 4 runs (141 atoms): 279 to 2,179 s each on 8 vCPUs (AMD EPYC).", "r²SCAN+rVV10 single point, 3 runs (141 atoms): 573 to 1,075 s each on 16 vCPUs (AMD EPYC).", "rev-vdW-DF2 relaxation (141 atoms): 408 s on 8 vCPUs (AMD EPYC).", "rev-vdW-DF2 single point (141 atoms): 98 s on 32 vCPUs (AMD EPYC).", "run in the DFT code that needed more memory: 133 s on 8 vCPUs (AMD EPYC).", "vdW-DF2 relaxation (141 atoms): 1,030 s on 16 vCPUs (AMD EPYC).", "vdW-DF2 single point (141 atoms): 150 s on 32 vCPUs (AMD EPYC)."]}